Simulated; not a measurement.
{"formula": "Zr2TiTe6", "space_group": "C2/m", "property": "band gap", "method": {"name": "HSE06, without phonons or spin–orbit coupling, but for the values that name the coupling", "program": "dft", "known_error": "In our tests HSE06 closed several narrow gaps, of up to 0.3 eV, and an optical one of 0.75 eV. A zero can also be false where the real crystal has a lower symmetry."}, "notes": ["The calculation keeps the crystal's symmetry, so it could miss a gap that needs orbitals or charges to order, or atoms to pair."], "structure": {"cell": {"a": 15.026, "b": 3.92, "c": 9.538, "beta": 107.63}, "sites": [["Zr", "4i", 0.3342, 0, 0.6692], ["Ti", "2a", 0, 0, 0], ["Te", "4i", 0.0203, 0, 0.3015], ["Te", "4i", 0.3116, 0, 0.3554], ["Te", "4i", 0.3638, 0, 0.9816]], "relaxed_in": "r²SCAN+rVV10", "starting_structure": "a calculated one from the Alexandria database"}, "values": {"band_gap_eV": 0.0, "band_gap_with_spin_orbit_eV": 0.0}, "ground_state": {"method": "r²SCAN+rVV10", "program": "dft", "energy_above_hull_meV_per_atom": 12, "band_gap_eV": 0.0, "band_gap_with_spin_orbit_eV": 0.0, "magnetic_order": "none"}, "notes_on_the_results": {"notes": ["The valence and conduction bands overlap, by at least 0.35 eV.", "When HSE06 is made self-consistent with spin–orbit coupling, any gap is still under 0.05 eV."]}, "run_times": {"this_property": ["HSE06 single point with band energies (9 atoms, 60 k-points, bands at 9 k-points): 34 s on 16 vCPUs (AMD EPYC).", "HSE06 single point (9 atoms, 60 k-points): 23 s on 16 vCPUs (AMD EPYC).", "HSE06+SOC single point with band energies (9 atoms, 60 k-points, bands at 3 k-points): 2.9 min on 32 vCPUs (AMD EPYC).", "Together these used 1.8 vCPU-hours."]}}